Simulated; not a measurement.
{"fragment": "CHCHO", "formula": "C2H2O", "face": "Ni(111)", "about": "Part of a network of reactions for the thermal atomic layer deposition of Ni on itself. The slab was cut from the crystal at rev-vdW-DF2's lattice (a = 3.497 Å), and is 6.1 Å thick, with its lowest 50% of atoms held. It's a magnet in rev-vdW-DF2, with up to 0.7 μB on an atom, and the learned potentials that proposed its structures take no spin. In rev-vdW-DF2's tests of this slab with Cl, CO and an adatom, a finer k-mesh than the energies' moved an energy of adsorption by up to 0.01 eV (0.8%), a wider cell (where the site was the same) by 0.007 eV (0.4%), and more held layers by 0.01 eV (0.6%), where the percentages are of those energies' mean size. r²SCAN+rVV10 makes the clean slab a stronger magnet than rev-vdW-DF2 does (0.81 μB an atom against 0.65), and can stand apart on it: counted from CH₄ and H₂, it puts a C atom 0.48 eV higher, against at most 0.13 on the pure metals without spin.", "method": "Plane-wave PAW DFT. rev-vdW-DF2 made the structures and vibrations, from starts that learned potentials proposed, and r²SCAN+rVV10, optB88-vdW and RPBE are single points on those structures. optB88-vdW is close kin to rev-vdW-DF2, so their agreement shows little, and RPBE has no dispersion, so it binds large fragments too weakly. A star marks what is adsorbed. Each fragment is alone in its cell on a clean face, where a film that grows is crowded and rough. Energies are electronic, with no zero-point energy unless they say so. The slab is Ni64, with its lowest 32 atoms held, in a cell of 0.85 nm² by 22.5 Å, with a dipole correction. Its k-mesh is 2×2 shifted for structures and 3×3 shifted for energies, which are extrapolated from a Gaussian smearing of 0.2 eV. Each energy had a search for lower electronic states. rev-vdW-DF2's also tested for a magnet, and the other methods have spin only where it found one. Free molecules and solids were relaxed in rev-vdW-DF2 too, in cells and meshes of their own, and each method has one cutoff for them and the slab. Atoms count as bonded within 1.22 times the sum of their covalent radii plus 0.1 Å, and hollows of different stacking aren't told apart. Wavenumbers are with the slab held still, so by the reduced mass the stretch of a bond to one of its atoms is too low, by up to about half where that atom is much the lighter.", "search": "The learned potential PET-MAD relaxed 112 starts, which were made by docking it at random sites. It then tried 64 changes to the lowest. Another learned potential relaxed 144 more starts. DFT relaxed 5 of the proposed structures.", "known_errors": ["Against 9 binding energies of H, O and small molecules on Ru, Rh and Ir, derived from measurements, the mean absolute error was 0.33 eV (29% of the mean size) in rev-vdW-DF2, 0.49 (43%) in r²SCAN+rVV10, 0.33 (29%) in optB88-vdW and 0.29 (25%) in RPBE. In rev-vdW-DF2, all of them were too strong. RPBE's error is mostly that of NH₃ and two alkanes, which it binds too weakly or not at all. In rev-vdW-DF2, 7 differences between them of over 0.2 eV (0.61 on average) were 25% off, and 100% had the right sign. So rev-vdW-DF2 missed our pass mark (0.2 eV and 25%, with differences under 50% off and 85% right in sign). Trends between faces are barely tested. No measured case had a halogen, a precursor or a large ligand, or was on Mo or a compound.", "A random 75 early fragments were searched again, about three times as hard and from another seed. In rev-vdW-DF2 that found a state over 0.1 eV lower (3% of a mean formation energy) in 6 of them, by at most 0.8 eV. The larger ones among them had had about 50 to 65 starts on PET-MAD, where later ones have 112."], "first_starts_that_became_something_else_on_PET-MAD": {"CHCO* + H*": 4}, "formation_energy_eV": {"reaction": "2 CH4(g) + H2O(g) → CHCHO* + 4 H2(g)", "rev-vdW-DF2": 2.38, "r²SCAN+rVV10": 2.48, "optB88-vdW": 2.33, "RPBE": 3.42, "range": "1.09 eV, 41% of their mean size (0.15 eV without RPBE)", "signs": "agree"}, "in_rev-vdW-DF2": {"bonded": "C to 3 Ni; O to 1 Ni", "bonds_to_the_slab_Å": {"C1–Ni(s)": [1.97, 1.97, 2.12], "O5–Ni(s)": [1.92]}, "own_bonds_Å": {"C1–H2": 1.12, "C1–C3": 1.42, "C3–H4": 1.11, "C3–O5": 1.28}, "bader_charge_e": -0.66, "bader_charges_e": {"C1": -0.44, "H2": 0.03, "C3": 0.77, "H4": 0.06, "O5": -1.07}, "work_function_eV": {"clean": 5.33, "with_it": 4.94}, "d_band_centre_of_the_bonded_atoms_when_clean_eV": -1.46, "moment_of_the_cell_μB": {"clean": 41.45, "with_it": 41.06}, "largest_move_of_a_slab_atom_Å": 0.13, "wavenumbers_cm-1": "68 138 231 293 313 402 637 717 904 1039 1188 1305 1389 2767 2936", "poses_and_their_eV_above_it_on_the_structures_mesh": [["C to 3 Ni; O to 1 Ni", 0.0], ["C to 3 Ni; C to 1 Ni; O to 2 Ni", 0.03], ["C to 3 Ni; O to 1 Ni", 0.06]], "structure_Å": "C1 0.00 0.00 1.44; H2 -0.84 0.48 2.01; C3 0.94 -0.58 2.34; H4 0.75 -0.50 3.43; O5 2.02 -1.19 2.02; Ni(s) 1.08 0.84 0.03; Ni(s) -0.19 -1.37 0.03; Ni(s) -1.39 0.80 0.05; Ni(s) 2.35 -1.36 0.13"}, "run_times": ["a search for a fragment's poses with the learned potential PET-MAD (69 atoms): 419 s on 16 vCPUs (AMD EPYC).", "relaxations with a learned potential, and not DFT (69 atoms): 14 s on one shared H100.", "rev-vdW-DF2 relaxation of a slab, 6 runs (64 to 69 atoms): 78 to 522 s each on 16 vCPUs (AMD EPYC, Intel Xeon).", "rev-vdW-DF2 single point on a slab, with a search for lower electronic states, 4 runs (64 to 69 atoms): 145 to 207 s each on 16 vCPUs (AMD EPYC, Intel Xeon).", "r²SCAN+rVV10 single point on a slab, with a search for lower electronic states, 2 runs (64 to 69 atoms): 437 to 550 s each on 16 vCPUs (AMD EPYC, Intel Xeon).", "optB88-vdW single point on a slab, with a search for lower electronic states, 2 runs (64 to 69 atoms): 158 to 463 s each on 16 vCPUs (AMD EPYC, Intel Xeon).", "RPBE single point on a slab, with a search for lower electronic states, 2 runs (64 to 69 atoms): 125 to 316 s each on 16 vCPUs (AMD EPYC, Intel Xeon).", "rev-vdW-DF2 force constants of an adsorbate by finite differences in the DFT code (69 atoms): 551 s on 16 vCPUs (AMD EPYC)."]}